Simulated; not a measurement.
{"reaction": "[Pb(C₂H₇NO)(H₂O)₃]²⁺ + C₂H₇NO ⇌ [Pb(C₂H₇NO)₂(H₂O)₂]²⁺ + H₂O", "what": "Binding of C₂H₇NO, to give Pb(II) with 2 × ethanolamine, at a net charge of +2", "ligand": {"name": "ethanolamine", "as_a_neutral_molecule": "C₂H₇NO", "SMILES_without_its_movable_protons,_and_with_its_donors_numbered": "[NH2:1]CC[O-:2]"}, "about": "An equilibrium in water at 25 °C and infinite dilution, of the sort that decides what wet etches, cleans and polishes dissolve and keep in solution. A complex here has one central atom, and is given in its lowest form found, with whatever number of bound waters that has. Ions and ligands are crossed to fill series, so many of these species would really precipitate, polymerise or react further, or form too slowly to be seen, and none of that is considered.", "series": ["Binding of C₂H₇NO, to give M(II) with 2 × ethanolamine, at a net charge of +2", "Binding of L, with a charge of 0, to give Pb(II) with 2 × L, at a net charge of +2", "Binding of C₂H₇NO, to give Pb(II) with n × ethanolamine, at a net charge of +2"], "method": {"solvent": "There are two models of the water, both inside a continuum. The fuller one gives each solute 12 explicit outer waters, beyond any that are bound to its centre. The other has no outer waters. The continuum has no hydrogen bonds, and hydrates small or highly charged ions too weakly, so without outer waters a reaction that neutralises charge is often too favourable by many powers of ten.", "structures": "The learned potential OrbMol-v2, with a cheap continuum and corrections from DFT, searched the number of bound waters, the donors, the protons' places, the shape and the conformation. The lowest forms were then relaxed in B3LYP-D4 by PySCF, in C-PCM water with SMD's radii, with def2-SVP on H to F, def2-TZVP on heavier atoms (less the main groups' f functions), and diffuse functions on N, chalcogens and halogens. They were ranked by their free energy in ωB97M-V, the main method, less 8 kJ/mol for each bound water, which is our estimate of its gain from outer waters. The lowest was given outer waters, as were any close second and any likely form with one or two more bound waters, which may last only among outer ones. The lowest of those was then taken, by that method and the potential's vibrations, or by DFT's own where those were in doubt. It's used in every method. The model with no outer waters uses the form from which that cluster was begun, which needn't be its own lowest. Except under its clusters, a species is described below as it is with no outer waters.", "outer_waters": "The learned potential searched about 250 arrangements of the outer waters on that form, and B3LYP-D4 relaxed the whole of the likeliest cluster in which the solute keeps its protons and ligands. Its vibrations are from one-sided differences of DFT's forces, less the potential's estimate of their anharmonic error. A solute X has the chemical potential of X(H₂O)₁₂, less that of (H₂O)₁₂ at a twelfth of the liquid's concentration. One minimum so stands for the liquid's many arrangements. Bound waters may come off as it relaxes, which leaves more than 12 outer ones, and those further ones are subtracted at water's own chemical potential. The solute's conformation isn't searched again among the waters, so it may keep an inner hydrogen bond that they would really open. A free ligand, or an ion with only water's ligands, usually has the mean of two or three independent searches. Any CCSD(T) value with outer waters is ωB97M-V's, plus what CCSD(T) changes in the reaction without them, in which each proton is for this counted as H₃O⁺ less H₂O. There is none if a species has another form among the waters.", "free_energies": "All methods share the terms for nuclear motion: a rigid rotor with B3LYP-D4's unscaled harmonic vibrations, from differences of its forces, with Grimme's free-rotor entropy for modes under about 100 cm⁻¹. Small imaginary wavenumbers, which waters' nearly free turns often give, count as real. The terms include the spin's multiplicity and the symmetry number, which for a complex and its clusters is that of its donors on the nearest ideal polyhedron, halved if it's chiral and its ligand isn't. A linear complex has the whole molecule's, if that is larger. Other forms, conformers and orbital degeneracy aren't counted. Solutes are at 1 mol/L, and water is the pure liquid.", "energies": "Final energies are single points by PySCF, in the def2-TZVPD basis with density fitting, in SMD's continuum of water at 25 °C, with SMD18's radii for Br and I and at least 2 Å for each metal. Elements past Kr have def2's scalar-relativistic core potentials, and there is no other relativity, no spin–orbit coupling and no counterpoise correction. The second continuum is C-PCM, with 1.2 times the van der Waals radii (1.32 Å for H, and at least 2.4 Å for metals) and no surface tensions. The values in a vacuum are on the same structures. There most ions with two or more negative charges don't bind their last electrons, which only the basis holds in. CCSD(T) is a composite estimate of its basis limit in a vacuum, with ωB97M-V's solvation energy added: Hartree–Fock in quadruple zeta, MP2's correlation extrapolated from triple and quadruple zeta (both by PySCF), and Psi4's DLPNO-CCSD(T) less its local MP2 in triple zeta, with its normal cut-offs, but for a tight one on pairs and looser ones on triples. The bases are jun-cc-pV(n+d)Z for H, B to F and Al to Cl, cc-pwCVnZ for the d block, and aug-cc-pwCVnZ less its highest diffuse shell for the heavier p block, with core potentials from Cu on. The d block's outer cores and the heavier p block's d shells are correlated, and other cores are frozen. On 14 small reactions of ours, the local approximation was 0.014 eV (0.6% of their mean size) from canonical CCSD(T) on average, and at most 0.04 eV (3%), and bound every complex a little too weakly.", "water": "With outer waters, a water molecule's chemical potential is the step from (H₂O)₁₂ to (H₂O)₁₃, by the means of about 16 searches of each. Without them, it's that of one molecule in the continuum, at 55.34 mol/L.", "properties": "Charges, spins and Wiberg's bond orders are of ωB97M-V's orbitals in SMD, in intrinsic atomic orbitals that are built on the free atoms' Hartree–Fock orbitals. The frontier levels are that calculation's too, where the lowest empty one is often a diffuse state, and the dipole is about the centre of mass.", "tests": "Of 464 species that were searched again with twice the starts, 13 came out over 14 kJ/mol lower with outer waters, which is 2.5 powers of ten in a constant, and 13 as much higher. The largest fall was 25 kJ/mol. Of 925 searches of outer waters on ions that had several, 1 ended over 25 kJ/mol above their middle one, or the lower of two. Such a stray is left out, but wouldn't be noticed in a complex with a ligand, which nearly always has only one. In 189 reactions with no outer waters, ωB97M-V/def2-QZVPPD was 2.9 kJ/mol from the main method on average (4.2% of their free energies' mean size). In 189 reactions with no outer waters, ωB97M-V by Psi4 was 0.9 kJ/mol from the main method on average (1.3% of their free energies' mean size).", "runs": "The runs below include those on rival forms, whose warnings needn't apply to the forms that are used."}, "doubts": ["Some of these results are doubtful; see the notes after them."], "results": [{"model": "with 12 outer waters", "equation": "[Pb(C₂H₇NO)(H₂O)₃]²⁺ + C₂H₇NO ⇌ [Pb(C₂H₇NO)₂(H₂O)₂]²⁺ + H₂O", "known_error": "Against 553 binding constants that were measured, or follow from measured constants, ωB97M-V's values with 12 outer waters were 2.5 powers of ten off on average (50% of their mean size), with a mean error of +1.8. The other methods' average misses were: PBE0-D3(BJ) 3.3, r²SCAN-D4 2.9, CCSD(T) 2.5 (on 131). Between like-charged cases that differ only in the ion or the ligand, the 2741 changes were off by 67% of their measured mean size, and 92% of the 1754 of a power of ten or more had the right sign. Within one oxidation state, the 2708 changes were off by 67% of their measured mean size, and 92% of the 1736 of a power of ten or more had the right sign. The check of ωB97M-V, whose marks were 2 powers of ten, 50% and 85%, was missed. For the 172 with a ligand that we class, like this one, as binding by two donors, the mean error was +2.3, with a standard deviation of 1.8. For the 78 with this case's charges, the mean error was +2.4, with a standard deviation of 1.8. For the 24 with this ion, the mean error was +0.6, with a standard deviation of 2.6. Too few have this ligand to give an error for those.", "scatter": "Independent searches of one solute's outer waters scatter by about 6 kJ/mol, which here is a standard deviation of about 1.5 in the value.", "log₁₀ K of binding": {"ωB97M-V": 2.9, "PBE0-D3(BJ)": 2.8, "r²SCAN-D4": 2.7}, "agreement": "The 3 methods agree in sign, and span 0.2, or 7% of ωB97M-V's value. They share the structures and the model of the water, whose errors aren't in that spread."}, {"model": "with no outer waters", "equation": "[Pb(C₂H₇NO)(H₂O)₄]²⁺ + C₂H₇NO ⇌ [Pb(C₂H₇NO)₂(H₂O)]²⁺ + 3 H₂O", "known_error": "Against 553 binding constants that were measured, or follow from measured constants, ωB97M-V's values with no outer waters were 9.3 powers of ten off on average (185% of their mean size), with a mean error of +9.3. The other methods' average misses were: PBE0-D3(BJ) 10.0, r²SCAN-D4 10.1, LC-ωPBE-D3(BJ) 10.4, CCSD(T) 9.1 (on 188). Between like-charged cases that differ only in the ion or the ligand, the 2741 changes were off by 121% of their measured mean size, and 93% of the 1754 of a power of ten or more had the right sign. Within one oxidation state, the 2708 changes were off by 120% of their measured mean size, and 93% of the 1736 of a power of ten or more had the right sign. The check of ωB97M-V, whose marks were 2 powers of ten, 50% and 85%, was missed. For the 172 with a ligand that we class, like this one, as binding by two donors, the mean error was +9.8, with a standard deviation of 4.6. For the 78 with this case's charges, the mean error was +4.3, with a standard deviation of 3.5. For the 24 with this ion, the mean error was +7.2, with a standard deviation of 5.2. Too few have this ligand to give an error for those.", "log₁₀ K of binding": {"ωB97M-V": 5.1, "PBE0-D3(BJ)": 6.0, "r²SCAN-D4": 4.8, "LC-ωPBE-D3(BJ)": 7.1, "CCSD(T)": 6.5}, "agreement": "The 5 methods agree in sign, and span 2.3, or 45% of ωB97M-V's value. They share the structures and the model of the water, whose errors aren't in that spread.", "in_another_continuum": {"ωB97M-V in C-PCM": 5.6}}], "free_energy's_parts_kJ_per_mol": {"ωB97M-V energy in a vacuum": 15.9, "ωB97M-V SMD solvation": -20.1, "B3LYP-D4 nuclear motion, with spin and symmetry": -25.2, "total with no outer waters": -29.4, "ωB97M-V change to the model with outer waters": 12.7, "total with 12 outer waters": -16.7}, "species": [{"species": "[Pb(C₂H₇NO)(H₂O)₄]²⁺", "spin": "singlet", "coordination_number": 6, "shape": "distorted pentagonal pyramidal", "bonds_to_the_centre": [{"donor": "amine N of C₂H₇NO", "B3LYP-D4_lengths_Å": [2.471], "ωB97M-V_bond_orders": [0.4]}, {"donor": "alcohol OH of C₂H₇NO", "B3LYP-D4_lengths_Å": [2.741], "ωB97M-V_bond_orders": [0.15]}, {"donor": "H₂O", "B3LYP-D4_lengths_Å": [2.632, 2.639, 2.691, 2.721], "ωB97M-V_bond_orders": [0.2, 0.2, 0.17, 0.16]}], "ωB97M-V_charges_e": {"Pb": 1.27, "C₂H₇NO": 0.35, "H₂O, on average": 0.09}, "the_ligands'_movable_protons_are_on": {"alcohol O, bound to the centre": 1}, "most_positive_proton": {"on": "O", "ωB97M-V_charge_e": 0.424, "B3LYP-D4_bond_length_Å": 0.971}, "ωB97M-V_levels_eV": {"highest filled": -10.248, "lowest empty": 0.543}, "ωB97M-V_dipole_D": 3.39, "ωB97M-V_SMD_solvation_energy_kJ_per_mol": -850.3, "CCSD_T1_diagnostic": 0.011, "B3LYP-D4_zero_point_energy_kJ_per_mol": 511.4, "symmetry_number": 1, "searched": {"relaxations by the learned potential": 352, "constitutions ranked by DFT": 50, "forms that DFT began to relax": 13}, "other_forms": [{"form": "[Pb(C₂H₇NO)(H₂O)₃]²⁺", "spin": "singlet", "shape": "square pyramidal", "donors": {"amine N of C₂H₇NO": 1, "alcohol OH of C₂H₇NO": 1, "H₂O": 3}, "the_ligands'_movable_protons_are_on": {"alcohol O, bound to the centre": 1}, "free_energy_above_it_with_no_outer_waters_kJ_per_mol": {"ωB97M-V": -2.0, "PBE0-D3(BJ)": -4.3, "r²SCAN-D4": 0.6, "LC-ωPBE-D3(BJ)": -6.5}}, {"form": "[Pb(C₂H₇NO)(H₂O)₂]²⁺", "spin": "singlet", "shape": "seesaw", "donors": {"amine N of C₂H₇NO": 1, "alcohol OH of C₂H₇NO": 1, "H₂O": 2}, "the_ligands'_movable_protons_are_on": {"alcohol O, bound to the centre": 1}, "free_energy_above_it_with_no_outer_waters_kJ_per_mol": {"ωB97M-V": -7.5, "PBE0-D3(BJ)": -9.4, "r²SCAN-D4": -3.2, "LC-ωPBE-D3(BJ)": -13.9}}], "forms_compared_with_outer_waters": {"about": "Each is from its own search, and as DFT left it. Their free energies are by ωB97M-V and the learned potential's vibrations, and are unsure by about 10 kJ/mol. ", "forms": [{"form": "[Pb(C₂H₇NO)(H₂O)₃]²⁺", "spin": "singlet", "shape": "square pyramidal", "donors": {"amine N of C₂H₇NO": 1, "alcohol OH of C₂H₇NO": 1, "H₂O": 3}, "the_ligands'_movable_protons_are_on": {"alcohol O, bound to the centre": 1}, "free_energy_kJ_per_mol": 0}, {"form": "[Pb(C₂H₇NO)(H₂O)₄]²⁺", "spin": "singlet", "shape": "pentagonal pyramidal", "donors": {"amine N of C₂H₇NO": 1, "alcohol OH of C₂H₇NO": 1, "H₂O": 4}, "the_ligands'_movable_protons_are_on": {"alcohol O, bound to the centre": 1}, "free_energy_kJ_per_mol": 11}, {"form": "[Pb(C₂H₇NO)(H₂O)₂]²⁺", "spin": "singlet", "shape": "seesaw", "donors": {"amine N of C₂H₇NO": 1, "alcohol OH of C₂H₇NO": 1, "H₂O": 2}, "the_ligands'_movable_protons_are_on": {"alcohol O, bound to the centre": 1}, "free_energy_kJ_per_mol": 15}]}, "its_clusters_with_outer_waters": [{"its_form_in_this_cluster": {"form": "[Pb(C₂H₇NO)(H₂O)₃]²⁺", "spin": "singlet", "shape": "square pyramidal", "donors": {"amine N of C₂H₇NO": 1, "alcohol OH of C₂H₇NO": 1, "H₂O": 3}, "the_ligands'_movable_protons_are_on": {"alcohol O, bound to the centre": 1}}, "hydrogen_bonds_given_to_the_outer_waters": 9, "hydrogen_bonds_taken_from_them": 4, "ωB97M-V_charge_on_them_e": 0.3, "B3LYP-D4_bonds_to_the_centre_Å": {"amine N of C₂H₇NO": [2.49], "alcohol OH of C₂H₇NO": [2.664], "H₂O": [2.585, 2.599, 2.605]}, "ωB97M-V_chemical_potential_less_that_with_no_outer_waters_kJ_per_mol": 6.8}]}, {"species": "C₂H₇NO", "spin": "singlet", "the_ligands'_movable_protons_are_on": {"alcohol O": 1}, "most_positive_proton": {"on": "O", "ωB97M-V_charge_e": 0.397, "B3LYP-D4_bond_length_Å": 0.97}, "ωB97M-V_most_negative_donor's_charge_e": -0.72, "ωB97M-V_levels_eV": {"highest filled": -9.259, "lowest empty": 1.244}, "ωB97M-V_dipole_D": 1.69, "ωB97M-V_SMD_solvation_energy_kJ_per_mol": -39.8, "CCSD_T1_diagnostic": 0.0097, "B3LYP-D4_zero_point_energy_kJ_per_mol": 255.5, "symmetry_number": 1, "searched": {"relaxations by the learned potential": 132, "constitutions ranked by DFT": 2, "forms that DFT began to relax": 4}, "its_clusters_with_outer_waters": [{"hydrogen_bonds_given_to_the_outer_waters": 1, "hydrogen_bonds_taken_from_them": 3, "ωB97M-V_charge_on_them_e": -0.17, "ωB97M-V_chemical_potential_less_that_with_no_outer_waters_kJ_per_mol": 5.1}, {"hydrogen_bonds_given_to_the_outer_waters": 2, "hydrogen_bonds_taken_from_them": 3, "ωB97M-V_charge_on_them_e": -0.16, "ωB97M-V_chemical_potential_less_that_with_no_outer_waters_kJ_per_mol": 7.3}, {"hydrogen_bonds_given_to_the_outer_waters": 1, "hydrogen_bonds_taken_from_them": 2, "ωB97M-V_charge_on_them_e": -0.12, "ωB97M-V_chemical_potential_less_that_with_no_outer_waters_kJ_per_mol": 11.8}]}, {"species": "[Pb(C₂H₇NO)₂(H₂O)]²⁺", "spin": "singlet", "coordination_number": 5, "shape": "irregular, and nearest to square pyramidal", "bonds_to_the_centre": [{"donor": "amine N of C₂H₇NO", "B3LYP-D4_lengths_Å": [2.476, 2.526], "ωB97M-V_bond_orders": [0.4, 0.36]}, {"donor": "alcohol OH of C₂H₇NO", "B3LYP-D4_lengths_Å": [2.591, 2.65], "ωB97M-V_bond_orders": [0.21, 0.18]}, {"donor": "H₂O", "B3LYP-D4_lengths_Å": [2.787], "ωB97M-V_bond_orders": [0.14]}], "ωB97M-V_charges_e": {"Pb": 1.23, "C₂H₇NO, on average": 0.35, "H₂O": 0.08}, "the_ligands'_movable_protons_are_on": {"alcohol O, bound to the centre": 2}, "most_positive_proton": {"on": "O", "ωB97M-V_charge_e": 0.421, "B3LYP-D4_bond_length_Å": 0.97}, "ωB97M-V_levels_eV": {"highest filled": -9.972, "lowest empty": 0.617}, "ωB97M-V_dipole_D": 4.29, "ωB97M-V_SMD_solvation_energy_kJ_per_mol": -817.8, "CCSD_T1_diagnostic": 0.011, "B3LYP-D4_zero_point_energy_kJ_per_mol": 587.7, "symmetry_number": 0.5, "searched": {"relaxations by the learned potential": 220, "constitutions ranked by DFT": 32, "forms that DFT began to relax": 9}, "other_forms": [{"form": "[Pb(C₂H₇NO)₂]²⁺", "spin": "singlet", "shape": "seesaw", "donors": {"amine N of C₂H₇NO": 2, "alcohol OH of C₂H₇NO": 2}, "the_ligands'_movable_protons_are_on": {"alcohol O, bound to the centre": 2}, "free_energy_above_it_with_no_outer_waters_kJ_per_mol": {"ωB97M-V": -4.2, "PBE0-D3(BJ)": -5.0, "r²SCAN-D4": -2.4, "LC-ωPBE-D3(BJ)": -6.6}}, {"form": "[Pb(C₂H₇NO)₂(H₂O)₂]²⁺", "spin": "singlet", "shape": "square pyramidal", "donors": {"amine N of C₂H₇NO": 2, "alcohol OH of C₂H₇NO": 1, "H₂O": 2}, "the_ligands'_movable_protons_are_on": {"alcohol O": 1, "alcohol O, bound to the centre": 1}, "free_energy_above_it_with_no_outer_waters_kJ_per_mol": {"ωB97M-V": 22.2, "PBE0-D3(BJ)": 17.3, "r²SCAN-D4": 17.6, "LC-ωPBE-D3(BJ)": 24.8}}], "B3LYP-D4_harmonic_wavenumbers_cm⁻¹": "32i 40 53 64 71 98 123 131 137 149 187 205 216 267 285 300 306 341 354 374 392 478 502 581 596 870 872 889 889 990 998 1011 1014 1063 1067 1091 1093 1167 1170 1224 1226 1288 1289 1316 1317 1390 1390 1441 1442 1463 1465 1471 1473 1570 1581 1586 3042 3043 3054 3059 3101 3103 3118 3121 3473 3475 3548 3552 3762 3779 3784 3841", "B3LYP-D4_atoms_Å": "Pb 0.000 0.000 0.000; N -0.200 1.406 -2.088; C -1.222 0.911 -3.029; C -1.082 -0.586 -3.222; O -1.224 -1.213 -1.936; H -0.389 2.376 -1.824; H 0.724 1.400 -2.529; H -2.214 1.143 -2.612; H -1.146 1.404 -4.011; H -1.864 -0.952 -3.905; H -0.094 -0.831 -3.647; N -2.323 0.771 0.377; C -2.469 2.231 0.531; C -1.451 2.766 1.516; O -0.140 2.439 1.027; H -2.646 0.288 1.220; H -2.904 0.427 -0.392; H -3.479 2.497 0.884; H -2.325 2.698 -0.454; H -1.559 3.859 1.607; H -1.599 2.312 2.511; O -1.340 -2.260 0.929; H -0.984 -2.151 -1.994; H 0.519 2.595 1.722; H -1.500 -2.224 1.885; H -2.224 -2.339 0.536", "forms_compared_with_outer_waters": {"about": "Each is from its own search, and as DFT left it. Their free energies are by ωB97M-V and the learned potential's vibrations, and are unsure by about 10 kJ/mol. ", "forms": [{"form": "[Pb(C₂H₇NO)₂(H₂O)₂]²⁺", "spin": "singlet", "shape": "pentagonal pyramidal", "donors": {"amine N of C₂H₇NO": 2, "alcohol OH of C₂H₇NO": 2, "H₂O": 2}, "the_ligands'_movable_protons_are_on": {"alcohol O, bound to the centre": 2}, "free_energy_kJ_per_mol": 0}, {"form": "[Pb(C₂H₇NO)₂(H₂O)]²⁺", "spin": "singlet", "shape": "square pyramidal", "donors": {"amine N of C₂H₇NO": 2, "alcohol OH of C₂H₇NO": 2, "H₂O": 1}, "the_ligands'_movable_protons_are_on": {"alcohol O, bound to the centre": 2}, "free_energy_kJ_per_mol": 5}, {"form": "[Pb(C₂H₇NO)₂]²⁺", "spin": "singlet", "shape": "seesaw", "donors": {"amine N of C₂H₇NO": 2, "alcohol OH of C₂H₇NO": 2}, "the_ligands'_movable_protons_are_on": {"alcohol O, bound to the centre": 2}, "free_energy_kJ_per_mol": 19}]}, "its_clusters_with_outer_waters": [{"its_form_in_this_cluster": {"form": "[Pb(C₂H₇NO)₂(H₂O)₂]²⁺", "spin": "singlet", "shape": "pentagonal pyramidal", "donors": {"amine N of C₂H₇NO": 2, "alcohol OH of C₂H₇NO": 2, "H₂O": 2}, "the_ligands'_movable_protons_are_on": {"alcohol O, bound to the centre": 2}}, "hydrogen_bonds_given_to_the_outer_waters": 7, "hydrogen_bonds_taken_from_them": 4, "ωB97M-V_charge_on_them_e": 0.2, "B3LYP-D4_bonds_to_the_centre_Å": {"amine N of C₂H₇NO": [2.468, 2.602], "alcohol OH of C₂H₇NO": [2.64, 2.703], "H₂O": [2.803, 2.857]}, "ωB97M-V_chemical_potential_less_that_with_no_outer_waters_kJ_per_mol": 0.5}], "the_first_cluster's_B3LYP-D4_atoms_Å": "Pb 0.000 0.000 0.000; N -1.024 1.087 -2.131; C -2.020 0.235 -2.799; C -1.499 -1.182 -2.926; O -1.239 -1.685 -1.611; H -1.416 2.003 -1.907; H -0.231 1.261 -2.753; H -2.937 0.237 -2.191; H -2.282 0.611 -3.802; H -2.249 -1.814 -3.430; H -0.570 -1.201 -3.521; N -2.312 0.167 0.845; C -2.893 1.518 0.772; C -1.977 2.532 1.430; O -0.684 2.485 0.814; H -2.277 -0.152 1.819; H -2.896 -0.501 0.341; H -3.875 1.557 1.272; H -3.051 1.775 -0.285; H -2.409 3.540 1.329; H -1.871 2.306 2.503; O 0.106 -2.595 1.054; H -0.758 -2.560 -1.641; H 0.003 2.698 1.495; H 0.724 -2.570 1.816; H -0.786 -2.762 1.447; O 0.447 0.204 2.815; H -0.429 0.090 3.240; H 0.721 1.139 2.924; O 1.322 2.819 2.583; H 2.019 2.957 1.888; H 1.361 3.586 3.174; O -0.508 -2.699 5.080; H -0.859 -3.580 4.878; H 0.306 -2.615 4.529; O -0.046 -4.040 -1.274; H -0.854 -4.584 -1.112; H 0.174 -3.676 -0.385; O -2.441 -5.337 -0.664; H -2.277 -5.565 0.279; H -2.969 -4.512 -0.621; O 1.587 -2.153 3.374; H 1.363 -1.196 3.241; H 2.536 -2.195 3.566; O -1.945 -5.702 2.091; H -2.087 -4.736 2.227; H -0.993 -5.834 2.219; O 2.950 3.161 0.452; H 2.238 3.352 -0.207; H 3.369 2.343 0.144; O 0.788 3.694 -1.184; H 0.625 4.645 -1.272; H 0.101 3.370 -0.558; O -3.506 -2.709 -0.428; H -2.729 -2.311 -0.888; H -4.253 -2.092 -0.601; O -1.981 -0.806 3.799; H -1.507 -1.476 4.360; H -2.621 -0.375 4.385; O -2.418 -3.005 2.056; H -2.929 -2.811 1.232; H -2.509 -2.238 2.656; O -5.469 -0.784 -0.853; H -5.251 -0.016 -0.301; H -5.411 -0.450 -1.762"}], "notes_on_the_results": {"doubts": ["[Pb(C₂H₇NO)(H₂O)₄]²⁺: In a cluster with outer waters: It has an imaginary wavenumber of 102i cm⁻¹, which was counted as real, so it may not be a minimum."]}, "run_times": ["a search by a learned potential (OrbMol-v2, with a cheap continuum), with single points by B3LYP-D4 in C-PCM water in PySCF, 3 runs (3 to 27 atoms): 18 to 615 s each on 8 vCPUs (AMD EPYC).", "relaxation of the likeliest forms by B3LYP-D4 in C-PCM water, in PySCF, 2 runs (27 to 30 atoms): 472 to 794 s each on 8 vCPUs (AMD EPYC, Intel Xeon).", "a search by a learned potential (OrbMol-v2, with a cheap continuum), with single points and forces by B3LYP-D4 in C-PCM water in PySCF (30 atoms): 839 s on 8 vCPUs (AMD EPYC).", "relaxation of the likeliest forms by B3LYP-D4 in C-PCM water, in PySCF, 2 runs (3 to 11 atoms): 17 to 141 s each on 4 vCPUs (AMD EPYC, Intel Xeon).", "vibrations by B3LYP-D4 in C-PCM water, in PySCF, 2 runs (3 to 11 atoms): 5 to 93 s each on 4 vCPUs (AMD EPYC).", "def2-TZVPD single points in PySCF, in four functionals in SMD water, and in ωB97M-V also in C-PCM and a vacuum, 16 runs (3 to 29 atoms): 11 to 1,219 s each on 4 vCPUs (AMD EPYC, Intel Xeon).", "vibrations by B3LYP-D4 in C-PCM water, in PySCF, 6 runs (18 to 29 atoms): 238 to 1,206 s each on 16 vCPUs (AMD EPYC, Intel Xeon).", "a search for forms with more bound waters by a learned potential (OrbMol-v2, with a cheap continuum), with single points by B3LYP-D4 in C-PCM water in PySCF, 2 runs (27 to 32 atoms): 85 to 163 s each on 8 vCPUs (AMD EPYC, Intel Xeon).", "a search of outer waters by a learned potential (OrbMol-v2, with a cheap continuum), 9 runs (47 to 65 atoms): 714 to 1,343 s each on 32 vCPUs (AMD EPYC, Intel Xeon).", "relaxation with outer waters by B3LYP-D4 in C-PCM water, in PySCF, 9 runs (47 to 65 atoms): 538 to 1,927 s each on 16 vCPUs (AMD EPYC, Intel Xeon).", "def2-TZVPD single points in PySCF, in three functionals in SMD water, 5 runs (59 to 65 atoms): 938 to 3,048 s each on 32 vCPUs (AMD EPYC, Intel Xeon).", "def2-TZVPD single points in PySCF, in three functionals in SMD water, 4 runs (47 to 54 atoms): 525 to 1,250 s each on 16 vCPUs (AMD EPYC, Intel Xeon).", "vibrations with outer waters by B3LYP-D4 in C-PCM water, in PySCF, 9 runs (47 to 65 atoms): 1,372 to 5,280 s each on 32 vCPUs (AMD EPYC, Intel Xeon).", "a search by a learned potential (OrbMol-v2, with a cheap continuum), with single points and forces by B3LYP-D4 in C-PCM water in PySCF (38 atoms): 1,427 s on 16 vCPUs (AMD EPYC).", "relaxation of the likeliest forms by B3LYP-D4 in C-PCM water, in PySCF (35 atoms): 1,415 s on 16 vCPUs (AMD EPYC)."]}